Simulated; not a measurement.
{"formula": "BaLaMgNbO6", "space_group": "F-43m", "property": "orbital make-up of the electronic states", "method": {"name": "r²SCAN, with Löwdin's projections of the states", "program": "our DFT code", "known_error": "In our tests on 61 crystals, our DFT code and VASP agreed within 0.05 eV on a centre and 1 point on a share nine times in ten, but another choice of orbitals often changes a share by 10 to 60% of itself, and typically moves a centre by 0.1 eV, or by 0.3 for an early metal's d and 0.7 for a metal's p."}, "notes": ["Our DFT code projects the states on free atoms' orbitals, made orthogonal by Löwdin's method, and our own script averages over energy, so counts and shares are approximate.", "A shell's centre is the mean energy of the middle 80% of its filled states, over all its element's atoms, and its marks are the means around their 10% and 90% points. Its count includes its share of the bonds, so a formally empty shell has one too.", "What a shell has below the lowest energy that is counted, as in the 2s bands of N, O and F, is left out, so its count can be short.", "Energies are from the valence-band top, and states are counted down to −12 eV, or −17 for Ba 5p. A shell may have gaps between its marks, so its centre is a mean and needn't be a level. Weight in a distant band can pull a mark far out, and the centre too.", "The shares of the highest filled and the lowest empty state are means over any states that are degenerate with them. Those within 0.3 eV can differ, since a flatter band nearby can outweigh that state.", "The rest of the states lies in shells that aren't named, such as most elements' outer s, or in no orbital, as between the atoms. Most metals' empty p shells aren't projected on, so their neighbours' counts and shares take in part of that weight.", "The empty d shell of Ba is projected on for the shares, and not for the counts.", "The d shells of Ba and La are wide enough to take in part of the neighbours' states, so their weight in the filled states can be too high.", "The f shell of La is empty in the free atom, so its count is mixed in from other states, and its weight in the filled states depends much on the projection.", "r²SCAN puts the empty f levels of La too low, so their share of the lowest empty states can be too high.", "These states are calculated without spin–orbit coupling, which would split Ba 5p.", "The remaining notes are on the crystal's structure and ground state.", "In a wide-gap oxide of Ti, V, Nb, Ta, Mo or W, the gap in r²SCAN is typically 0 to 15% below the measured edge of absorption, by our tests."], "structure": {"cell": {"a": 8.046}, "sites": [["Ba", "4a", 0, 0, 0], ["La", "4b", 0.5, 0.5, 0.5], ["Mg", "4c", 0.25, 0.25, 0.25], ["Nb", "4d", 0.75, 0.75, 0.75], ["O", "24g", 0.5042, 0.25, 0.25]], "relaxed_in": "r²SCAN", "starting_structure": "a calculated one from the Alexandria database"}, "values": {"filled_shells": {"Ba 5p": {"electrons_per_atom": 5.9, "centre_eV": -10.02, "lower_mark_eV": -10.3, "upper_mark_eV": -8.0}, "La 5d": {"electrons_per_atom": 1.1, "centre_eV": -2.45, "lower_mark_eV": -4.1, "upper_mark_eV": -1.0}, "La 4f": {"electrons_per_atom": 0.2, "centre_eV": -1.49, "lower_mark_eV": -3.3, "upper_mark_eV": -0.4}, "Nb 4d": {"electrons_per_atom": 2.5, "centre_eV": -3.45, "lower_mark_eV": -4.3, "upper_mark_eV": -2.4}, "O 2p": {"electrons_per_atom": 5.1, "centre_eV": -1.85, "lower_mark_eV": -3.8, "upper_mark_eV": -0.4}}, "shares_within_0.3_eV_of_the_valence_band_top_percent": {"O 2p": 96, "Ba 5d": 1, "La 4f": 1, "La 5d": 1, "the rest": 2}, "shares_within_0.3_eV_of_the_conduction_band_bottom_percent": {"La 4f": 77, "Nb 4d": 13, "O 2p": 4, "La 5d": 3, "Ba 5d": 1, "the rest": 1}, "shares_of_the_highest_filled_state_percent": {"O 2p": 97, "La 4f": 2, "the rest": 1}, "shares_of_the_lowest_empty_state_percent": {"La 4f": 53, "Nb 4d": 32, "La 5d": 5, "O 2p": 5, "Ba 5d": 2, "the rest": 2}}, "ground_state": {"method": "r²SCAN", "program": "our DFT code", "energy_above_hull_meV_per_atom": 61, "magnetic_order": "none"}, "notes_on_the_results": {"notes": ["The highest energy at which Ba 5p holds most of the states is −9.67 eV, and the next band begins 4.75 eV above that."]}, "run_times": {"this_property": ["Our DFT code, r²SCAN single point with density of states, 2 runs (10 atoms, 6×6×6 k-mesh, 12×12×12 k-mesh for the density of states): 10 to 12 s each on 16 vCPUs (AMD EPYC).", "Of these, the runs added for the analysis of the shells (methods run: r²SCAN) used 2.7 vCPU-minutes.", "Of these, the runs added for the analysis of the band edges (methods run: r²SCAN) used 3.2 vCPU-minutes.", "A calculation may also rest on runs that weren't added for it."]}}